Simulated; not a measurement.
{"material": "amorphous Al₅₂Hf₄₈ oxide", "family": "optical oxide films and glasses", "design": {"base": "Al", "second": "Hf", "second_percent": 48, "third": null, "third_percent": 0, "fourth": null, "fourth_percent": 0}, "nominal_atomic_percent": {"Al": 18.98, "Hf": 17.52, "O": 63.5}, "method": "One cell of this glass, which learned potentials quenched from the melt and DFT then relaxed. One cell's values scatter about the glass's. Springs kept the hot anions from pairing. So fast a quench leaves more disorder than a real glass has, and the composition may really crystallise or unmix. VASP then calculated the cells in r²SCAN+rVV10 at one k-point, without spin. A cell counts as relaxed if no force is over 0.15 eV/Å. A learned potential proposes how the ions follow a strain or a field, and directions in which it slides are pinned. That can leave one cell's modulus a fifth too high. The moduli are Voigt's averages, an upper bound. Neighbours are counted within 1.32 times the cation's usual distance to its three nearest anions, and their means are over the cations. The mean bond length averages each kind of bond's median. The formation energy is from the elements' crystals and molecules, whose runs had their own cutoff and k-meshes, with no correction. The electrons' responses are plain r²SCAN's. The spectrum is of independent electrons on a finer mesh, with the empty bands raised by HSE06's shift. Tauc's line is fitted where α is 30,000 to 200,000 per cm, and no gap is given where it ends well below the cells' lowest transitions. The index is at 633 nm, from ε∞ in a finite field, with that spectrum's dispersion.", "check_against_measurements": {"summary": "Against measurements on dense films and bulk glasses of oxides and oxynitrides, this method's mean error, and its root-mean-square error in a change, were: density 1% low and 5% (45 cases); Young's modulus 18% low and 21% (29 cases); index 1% high and 3% (34 cases); dielectric constant κ 3% low and 37% (76 cases); Tauc gap 13% low and 23% (31 cases, and 1 with no value). Over amorphous materials of all sorts, they were 1% high and 2% for 50 bond lengths, and 1% high and 13% for 53 coordination numbers. No formation energy or thermal conductivity was compared.", "properties": {"density": {"bar": "met", "least_change_taken_as_resolved": "12%"}, "Young's modulus": {"bar": "missed, with an error in a change of 21% (23% among films), against a bar of 11% and 64% for predicting no change", "least_change_taken_as_resolved": "26%"}, "refractive index": {"bar": "missed, with an error in a change of 4.1% among films, against a bar of 3.5% and 19% for predicting no change", "least_change_taken_as_resolved": "7%"}, "dielectric constant κ": {"bar": "missed, with an error in a change of 37% (45% among films), against a bar of 15% and 90% for predicting no change", "least_change_taken_as_resolved": "57%"}, "Tauc gap": {"bar": "missed, with an error in a change of 23%, against a bar of 9% and 39% for predicting no change", "least_change_taken_as_resolved": "26%"}, "mean bond length": {"bar": "missed, with an error in a change of 2.7% among films, against a bar of 2% and 22% for predicting no change", "least_change_taken_as_resolved": "4%"}, "mean coordination number": {"bar": "missed, with an error in a change of 13% (15% among films), against a bar of 10% and 69% for predicting no change", "least_change_taken_as_resolved": "17%"}}}, "atoms_in_the_cell": {"Al": 18, "Hf": 17, "O": 61}, "density_g_per_cm3": 6.914, "youngs_modulus_gpa": 150.852, "mean_coordination": 5.543, "mean_bond_length_angstrom": 1.982, "formation_energy_ev_per_atom": -3.487, "bulk_modulus_gpa": 149.605, "shear_modulus_gpa": 56.629, "failures": [], "structure_from_the_learned_potential": {"cubic_cell_side_angstrom": 10.275, "positions_angstrom": {"Al": [[5.252, 9.373, 4.69], [1.011, 0.976, 4.267], [5.019, 2.333, 6.772], [0.849, 10.091, 9.576], [2.379, 3.559, 2.773], [4.816, 3.116, 9.855], [5.006, 8.568, 1.852], [1.136, 6.214, 2.29], [9.165, 1.79, 9.054], [3.796, 0.304, 0.036], [0.532, 3.952, 4.659], [6.482, 1.144, 3.045], [3.513, 0.624, 3.067], [4.088, 10.12, 7.408], [8.971, 6.269, 0.136], [8.367, 9.374, 4.415], [1.203, 1.671, 1.158], [7.164, 10.006, 7.616]], "Hf": [[1.58, 4.386, 9.737], [1.459, 2.401, 7.262], [2.858, 7.84, 4.882], [2.507, 7.664, 9.651], [6.316, 7.355, 9.418], [4.322, 5.623, 1.167], [0.037, 9.343, 6.711], [5.488, 4.296, 4.422], [0.433, 8.98, 2.488], [7.648, 9.866, 0.756], [0.273, 6.203, 7.26], [7.463, 6.924, 6.066], [7.415, 4.199, 7.939], [4.002, 5.219, 7.34], [7.882, 6.888, 2.707], [8.434, 2.109, 5.518], [7.468, 3.456, 1.343]], "O": [[5.814, 4.195, 0.625], [8.443, 10.175, 6.401], [2.385, 10.112, 4.181], [1.714, 7.594, 3.201], [0.394, 0.664, 8.032], [0.243, 1.515, 5.778], [8.356, 5.233, 1.589], [2.736, 3.732, 8.126], [1.105, 3.441, 1.265], [4.577, 6.281, 9.206], [5.698, 0.643, 7.165], [3.636, 6.221, 5.674], [1.266, 8.875, 0.643], [5.398, 3.464, 8.204], [3.946, 4.632, 2.945], [8.663, 5.324, 6.76], [9.178, 3.47, 4.339], [1.281, 4.947, 3.422], [4.186, 3.669, 5.861], [8.652, 9.013, 2.534], [6.753, 5.838, 4.218], [7.576, 5.749, 9.282], [8.144, 7.859, 0.212], [7.788, 0.793, 4.167], [3.806, 7.58, 0.95], [4.443, 8.246, 3.599], [3.84, 9.944, 1.652], [1.01, 8.62, 8.497], [6.645, 8.276, 7.692], [6.301, 3.002, 3.122], [9.927, 6.963, 1.77], [6.064, 5.619, 6.907], [2.219, 6.159, 8.255], [4.986, 0.787, 4.08], [7.519, 1.454, 1.571], [3.641, 9.331, 8.939], [2.16, 0.969, 10.078], [0.572, 0.76, 2.549], [7.927, 0.32, 9.082], [8.748, 7.38, 4.462], [9.934, 0.861, 0.213], [4.995, 1.458, 10.008], [1.719, 2.677, 4.234], [5.896, 9.075, 0.087], [4.097, 9.045, 6.044], [9.148, 7.739, 7.124], [8.525, 2.512, 7.482], [6.793, 8.698, 5.054], [1.214, 7.668, 6.08], [10.25, 5.764, 9.304], [10.196, 9.603, 4.57], [6.316, 9.694, 2.42], [8.1, 3.149, 9.764], [6.569, 3.004, 5.861], [0.849, 4.378, 6.344], [0.408, 2.972, 8.9], [2.942, 1.995, 2.161], [3.46, 4.021, 0.208], [2.065, 5.978, 0.806], [3.295, 1.389, 7.066], [6.03, 6.871, 1.692]]}}, "structure_relaxed_by_dft": {"cubic_cell_side_angstrom": 10.259, "positions_angstrom": {"Al": [[5.249, 9.353, 4.671], [1.01, 0.978, 4.262], [5.008, 2.322, 6.766], [0.852, 10.063, 9.557], [2.382, 3.561, 2.772], [4.807, 3.112, 9.848], [5.003, 8.559, 1.835], [1.13, 6.207, 2.281], [9.135, 1.801, 9.056], [3.803, 0.289, 0.025], [0.528, 3.949, 4.656], [6.475, 1.15, 3.04], [3.506, 0.629, 3.061], [4.086, 10.093, 7.389], [8.949, 6.272, 0.138], [8.362, 9.365, 4.42], [1.216, 1.663, 1.159], [7.156, 9.984, 7.598]], "Hf": [[1.571, 4.363, 9.725], [1.454, 2.392, 7.25], [2.87, 7.801, 4.866], [2.489, 7.635, 9.64], [6.293, 7.348, 9.424], [4.318, 5.613, 1.16], [0.043, 9.317, 6.697], [5.466, 4.313, 4.445], [0.438, 8.968, 2.496], [7.646, 9.865, 0.753], [0.273, 6.205, 7.262], [7.447, 6.909, 6.06], [7.405, 4.189, 7.936], [3.988, 5.195, 7.338], [7.869, 6.898, 2.713], [8.415, 2.114, 5.506], [7.46, 3.462, 1.373]], "O": [[5.809, 4.187, 0.632], [8.433, 10.158, 6.379], [2.382, 10.094, 4.174], [1.719, 7.576, 3.197], [0.432, 0.642, 7.999], [0.226, 1.545, 5.757], [8.331, 5.247, 1.591], [2.733, 3.704, 8.129], [1.086, 3.432, 1.265], [4.567, 6.245, 9.195], [5.692, 0.639, 7.144], [3.656, 6.18, 5.637], [1.282, 8.869, 0.649], [5.38, 3.466, 8.194], [3.937, 4.635, 2.95], [8.647, 5.316, 6.762], [9.153, 3.48, 4.316], [1.269, 4.937, 3.407], [4.167, 3.646, 5.86], [8.645, 9.009, 2.532], [6.736, 5.853, 4.209], [7.558, 5.75, 9.275], [8.133, 7.867, 0.202], [7.784, 0.796, 4.156], [3.803, 7.573, 0.938], [4.445, 8.225, 3.579], [3.84, 9.938, 1.649], [0.973, 8.566, 8.5], [6.631, 8.261, 7.683], [6.28, 3.009, 3.13], [9.913, 6.967, 1.763], [6.048, 5.596, 6.877], [2.214, 6.134, 8.232], [4.979, 0.782, 4.074], [7.517, 1.46, 1.574], [3.617, 9.307, 8.915], [2.163, 0.96, 10.062], [0.571, 0.764, 2.544], [7.912, 0.328, 9.06], [8.759, 7.379, 4.466], [9.915, 0.844, 0.205], [4.996, 1.45, 9.976], [1.719, 2.678, 4.231], [5.878, 9.083, 0.082], [4.096, 9.017, 6.027], [9.13, 7.729, 7.118], [8.513, 2.504, 7.476], [6.787, 8.677, 5.036], [1.235, 7.671, 6.078], [10.236, 5.755, 9.303], [10.191, 9.598, 4.564], [6.315, 9.679, 2.417], [8.079, 3.153, 9.764], [6.557, 3.01, 5.859], [0.853, 4.386, 6.338], [0.395, 2.955, 8.887], [2.938, 1.999, 2.155], [3.447, 4.002, 0.225], [2.061, 5.965, 0.804], [3.288, 1.373, 7.047], [6.028, 6.871, 1.656]]}}, "run_times": ["melt and quench on the learned potential PET-MAD-S 1.6, 6 runs (96 to 104 atoms): 3,528 to 4,464 s each on 4 vCPUs (Intel Xeon).", "r²SCAN+rVV10 relaxation in VASP, 6 runs (96 to 104 atoms): 186 to 567 s each on 16 vCPUs (AMD EPYC, Intel Xeon).", "r²SCAN response to a field in VASP, 4 runs (96 to 104 atoms): 713 to 1,488 s each on 16 vCPUs (AMD EPYC, Intel Xeon).", "r²SCAN+rVV10 force constants in VASP, 4 runs (96 to 104 atoms): 436 to 509 s each on 16 vCPUs (Intel Xeon).", "r²SCAN+rVV10 elastic constants in VASP, 6 runs (96 to 104 atoms): 634 to 1,159 s each on 16 vCPUs (AMD EPYC, Intel Xeon).", "HSE06 levels in VASP, 4 runs (96 to 104 atoms): 112 to 188 s each on 16 vCPUs (AMD EPYC, Intel Xeon).", "r²SCAN optical spectrum in VASP, 4 runs (96 to 104 atoms): 431 to 825 s each on 16 vCPUs (AMD EPYC, Intel Xeon)."]}